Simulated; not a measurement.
{"formula": "BaLaTi2O6", "space_group": "P4/mmm", "property": "orbital make-up of the electronic states", "method": {"name": "r²SCAN+U (U = 1.4 eV on Ti), with Löwdin's projections of the states", "program": "our DFT code", "known_error": "In our tests on eleven compounds of Cr to Ni, VASP's U, which acts on other orbitals than our DFT code's, gave the d states 1 to 9 points more of the valence edge, in one made the lowest empty state another band's, and moved the d states' centre up by up to 0.4 eV and the anion's p down by up to 0.6 in the five where those were compared, while another choice of orbitals often changes a share by 10 to 60% of itself."}, "notes": ["Our DFT code projects the states on free atoms' orbitals, made orthogonal by Löwdin's method, and our own script averages over energy, so counts and shares are approximate.", "A shell's centre is the mean energy of the middle 80% of its filled states, over all its element's atoms, and its marks are the means around their 10% and 90% points. Its count includes its share of the bonds, so a formally empty shell has one too.", "What a shell has below the lowest energy that is counted, as in the 2s bands of N, O and F, is left out, so its count can be short.", "Energies are from the Fermi level, and states are counted down to −12 eV, or −17 for Ba 5p. A shell may have gaps between its marks, so its centre is a mean and needn't be a level. Weight in a distant band can pull a mark far out, and the centre too.", "The U lowers the filled states of the shell that it acts on and raises the empty ones, so these figures depend on its size.", "Densities of states are of both spins, and are converged to about 5%, except beside narrow peaks and in dips. Those at the Fermi level are averaged over about 0.1 eV, so beside a steep edge they take in its tail.", "The rest of the states lies in shells that aren't named, such as most elements' outer s, or in no orbital, as between the atoms. Most metals' empty p shells aren't projected on, so their neighbours' counts and shares take in part of that weight.", "The empty d shell of Ba is projected on for the shares, and not for the counts.", "The d shells of Ba and La are wide enough to take in part of the neighbours' states, so their weight in the filled states and at the Fermi level can be too high.", "The f shell of La is empty in the free atom, so its count is mixed in from other states, and its weight in the filled states and at the Fermi level depends much on the projection.", "These states are calculated without spin–orbit coupling, which would split Ba 5p.", "The remaining notes are on the crystal's structure and ground state.", "r²SCAN+U can choose the wrong magnetic order, or give one to a crystal that really has none.", "A U can give moments to a compound with one d electron that really has none, as it does the metal SrVO₃, and VO₂, whose ions really pair."], "caution": "The crystal's structure or ground state is in some doubt; see the notes after the results.", "structure": {"cell": {"a": 3.979, "c": 7.919}, "sites": [["Ba", "1a", 0, 0, 0], ["La", "1b", 0, 0, 0.5], ["Ti", "2h", 0.5, 0.5, 0.2529], ["O", "1c", 0.5, 0.5, 0], ["O", "1d", 0.5, 0.5, 0.5], ["O", "4i", 0, 0.5, 0.2676]], "relaxed_in": "r²SCAN+U (U = 1.4 eV on Ti)", "starting_structure": "a calculated one, made by putting other elements into a structure from the Materials Project or the Crystallography Open Database and relaxing it with the learned potential PET-OMat"}, "values": {"filled_shells": {"Ba 5p": {"electrons_per_atom": 5.9, "centre_eV": -13.76, "lower_mark_eV": -14.0, "upper_mark_eV": -12.2}, "La 5d": {"electrons_per_atom": 1.1, "centre_eV": -5.97, "lower_mark_eV": -7.3, "upper_mark_eV": -4.2}, "La 4f": {"electrons_per_atom": 0.2, "centre_eV": -4.73, "lower_mark_eV": -6.7, "upper_mark_eV": -1.7}, "Ti 3d": {"electrons_per_atom": 2.0, "centre_eV": -5.31, "lower_mark_eV": -7.2, "upper_mark_eV": -0.3}, "O 2p": {"electrons_per_atom": 5.0, "centre_eV": -5.45, "lower_mark_eV": -7.1, "upper_mark_eV": -4.0}}, "states_at_the_fermi_level_per_eV_per_atom": 0.19, "mean_states_per_eV_per_atom_in_ranges_from_the_fermi_level": {"−1.5 to 0 eV": 0.067, "−0.3 to 0 eV": 0.17, "0 to 0.3 eV": 0.26, "0 to 1.5 eV": 0.78}, "shares_at_the_fermi_level_percent": {"Ti 3d": 82, "O 2p": 9, "La 4f": 3, "La 5d": 2, "Ba 5d": 2, "the rest": 1}, "states_at_the_fermi_level_per_eV_per_atom_of_its_element": {"Ba 5d": 0.032, "La 5d": 0.044, "La 4f": 0.059, "Ti 3d": 0.78, "O 2p": 0.029}}, "ground_state": {"method": "r²SCAN+U", "program": "our DFT code", "energy_above_hull_meV_per_atom": 3, "magnetic_order": "ferromagnetic"}, "notes_on_the_results": {"notes": ["Within 1.5 eV of the Fermi level the density of states, per eV and atom and averaged over about 0.1 eV, is highest (2.72) at the upper end of that range. Unaveraged, it is under 0.002, as in a gap or a very light band, from about −3.44 to −1.09 eV.", "The remaining notes are on the crystal's structure and ground state.", "The Ti ions lie on a symmetry axis and, by a rough count from the net moment, may have their d level partly filled, and no run started from a Jahn–Teller distortion that alternates from ion to ion. So r²SCAN+U could have missed a gap that needs such a distortion, or an order of the orbitals or charges.", "The electrons with a U may settle in several states, and this is the lowest that a search found in this cell.", "The crystal comes out as a metal with its U, which suits insulators: a U favours moments, and an order of charges or orbitals that would open a gap can be missed."]}, "run_times": {"this_property": ["Our DFT code, r²SCAN+U single point with density of states, 2 runs (10 atoms, 405 k-points, 2,601-point k-mesh for the density of states, spin-polarised): 25 to 32 s each on 16 vCPUs (AMD EPYC).", "Of these, the runs added for the analysis of the shells (methods run: r²SCAN+U) used 8.5 vCPU-minutes.", "Of these, the runs added for the analysis of the Fermi level (methods run: r²SCAN+U) used 6.7 vCPU-minutes.", "A calculation may also rest on runs that weren't added for it."]}}